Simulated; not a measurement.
{"formula": "KLi3PbO4", "space_group": "P-1", "property": "Seebeck coefficient against doping and temperature", "of": {"carriers": "electrons"}, "method": {"name": "Boltzmann equation at a constant relaxation time, on r²SCAN's bands with spin–orbit coupling", "program": "The DFT code and BoltzTraP2 26.3.1", "known_error": "In our only tests with gaps over 1 eV in r²SCAN, on three oxides and TiCoSb, whose gaps reach 2.2 eV, it fell short of all 14 measured coefficients, typically by a third."}, "notes": ["BoltzTraP2 interpolated the bands from 239 k-points that symmetry leaves distinct, and misses further points near the edges by about 1 meV.", "Each mass is that of one parabolic band with as many electrons and the same conductivity or Seebeck coefficient.", "The values without an axis are for grains of all orientations side by side. In so low a symmetry the axes are the conductivity's principal ones, which are found anew at each doping and temperature.", "While one sign of carrier conducts, the coefficient depends on how the relaxation time changes with energy, and not on its length. The second set of values has scattering in proportion to the density of states, which in doped crystals missed measurements by more, nearly always falling short, and sometimes had the wrong sign.", "The highest power factor is sought among the dopings of 10¹⁷ to 10²¹ per cm³ that give the coefficient the carriers' own sign, and leave the Fermi level within 0.5 eV of the gap.", "Doping only moves the Fermi level in the static crystal's bands, which is crude at 10²¹ per cm³. Phonon drag and polarons are left out, and whether the crystal can be so doped or so heated isn't calculated.", "The remaining notes are on the crystal's structure and ground state.", "The gap in r²SCAN is typically 20 to 30% too narrow, by our tests."], "caution": "Some of these results are doubtful; see the notes after them.", "structure": {"cell": {"a": 5.934, "b": 5.919, "c": 6.942, "alpha": 71.9, "beta": 73.08, "gamma": 88.25}, "sites": [["K", "2i", 0.011, 0.4888, 0.25], ["Li", "2i", 0.1279, 0.0514, 0.0927], ["Li", "2i", 0.1644, 0.0661, 0.5531], ["Li", "2i", 0.4607, 0.6834, 0.8452], ["Pb", "2i", 0.4936, 0.2435, 0.7037], ["O", "2i", 0.1719, 0.8807, 0.3657], ["O", "2i", 0.2328, 0.9397, 0.8327], ["O", "2i", 0.3281, 0.3446, 0.9702], ["O", "2i", 0.3615, 0.3622, 0.4353]], "relaxed_in": "r²SCAN", "starting_structure": "a measured one from the Crystallography Open Database"}, "values": {"net_doping_per_cm3": [1e+18, 1e+19, 1e+20, 1e+21], "seebeck_coefficient_microvolt_per_K": {"300 K": [-411, -220, -74, null], "600 K": [-504, -308, -134, -37], "900 K": [-560, -363, -179, -52]}, "seebeck_coefficient_with_scattering_by_density_of_states_microvolt_per_K": {"300 K": [-358, -172, -42, null], "600 K": [-448, -254, -86, 3], "900 K": [-500, -304, -122, 1]}, "seebeck_coefficient_by_axis_microvolt_per_K": {"best conducting": {"300 K": [-412, -220, -74, null], "600 K": [-504, -309, -134, -37], "900 K": [-560, -363, -179, -54]}, "second": {"300 K": [-412, -221, -74, null], "600 K": [-505, -309, -135, -38], "900 K": [-561, -365, -180, -53]}, "third": {"300 K": [-411, -220, -74, null], "600 K": [-503, -308, -133, -35], "900 K": [-559, -362, -177, -50]}}, "conductivity_over_relaxation_time_1e18_per_ohm_m_s": {"300 K": [0.051, 0.5, 4.6, null], "600 K": [0.047, 0.47, 4.3, 28], "900 K": [0.043, 0.43, 4.0, 27]}, "conductivity_over_relaxation_time_by_axis_1e18_per_ohm_m_s": {"best conducting": {"300 K": [0.058, 0.57, 5.2, null], "600 K": [0.053, 0.53, 4.9, 32], "900 K": [0.049, 0.49, 4.6, 30]}, "second": {"300 K": [0.049, 0.49, 4.4, null], "600 K": [0.046, 0.45, 4.2, 28], "900 K": [0.042, 0.42, 4.0, 27]}, "third": {"300 K": [0.046, 0.45, 4.1, null], "600 K": [0.042, 0.42, 3.9, 24], "900 K": [0.039, 0.38, 3.6, 23]}}, "fermi_level_above_the_conduction_band_bottom_eV": {"300 K": [-0.06, 0.01, 0.13, null], "600 K": [-0.17, -0.05, 0.12, 0.5], "900 K": [-0.31, -0.13, 0.08, 0.48]}, "conductivity_mass_in_electron_masses": {"300 K": [0.55, 0.56, 0.62, null], "600 K": [0.6, 0.6, 0.65, 1.0], "900 K": [0.65, 0.65, 0.7, 1.1]}, "seebeck_mass_in_electron_masses": {"300 K": [0.53, 0.53, 0.55, null], "600 K": [0.54, 0.55, 0.56, 0.61], "900 K": [0.56, 0.56, 0.57, 0.59]}, "highest_power_factor_over_relaxation_time_1e10_W_per_m_K2_s": {"300 K": 2.9, "600 K": 7.8, "900 K": 13}, "doping_at_that_power_factor_per_cm3": {"300 K": 3e+19, "600 K": 9e+19, "900 K": 2e+20}, "seebeck_coefficient_at_that_power_factor_microvolt_per_K": {"300 K": -137, "600 K": -139, "900 K": -144}, "gap_of_these_bands_eV": 2.11}, "ground_state": {"method": "r²SCAN", "program": "dft", "energy_above_hull_meV_per_atom": 0, "magnetic_order": "none"}, "notes_on_the_results": {"notes": ["The bands have a gap of 2.11 eV, against a gap of 2.09 eV without spin–orbit coupling.", "Within 0.3 eV of their bottom, the conduction bands have minima at Γ (one valley).", "A null Seebeck coefficient at one doping is where the Fermi level would lie over 0.5 eV beyond the gap, which wasn't calculated."]}, "run_times": {"this_property": ["r²SCAN+SOC single point with band energies, 3 runs (18 atoms, 48 k-points): from 20 s (bands at 7 k-points) to 60 s (bands at 163 k-points) on 16 vCPUs (Intel Xeon), summing to 2.2 min.", "BoltzTraP2, band interpolation and Boltzmann transport (18 atoms, 15 bands, 239 irreducible k-points): 13 s on 4 vCPUs (AMD EPYC).", "BoltzTraP2, band interpolation and search for valleys (18 atoms, 15 bands, 239 irreducible k-points): 5 s on 4 vCPUs (AMD EPYC).", "Together these used 37 vCPU-minutes."]}}